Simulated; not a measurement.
{"conductor": "W (bcc)", "grain_boundary": "asymmetric 35.4° boundary (1 -4 1)/(-11 -4 5) (Σ27)", "guest": "O", "series": ["One O atom in each repeat of the asymmetric 35.4° boundary (1 -4 1)/(-11 -4 5) (Σ27) of W (bcc)"], "method_of_the_energies": "Plane-wave PAW DFT in our DFT code, at 0 K, without vibrations or spin–orbit coupling. The periodic cell has 244 atoms, and two boundaries about 15 Å apart, which an inversion makes alike. r²SCAN relaxed its atoms (to 0.015 eV/Å, on a coarser mesh, and without the program's test for saddles) and its third vector. The energies are single points on a mesh of 16 k-points in the whole zone, in a single layer along the normal, with a Gaussian smearing of 0.15 eV extrapolated to none, and with the search for lower electronic states on. Those in PBEsol and RPBE are on r²SCAN's structures, scaled evenly to each method's own bulk volume. The plane waves fade out smoothly around 540 eV in r²SCAN, 510 eV in PBEsol and 510 eV in RPBE. The segregation energy is the cost of moving the guest to the boundary from the perfect crystal, so a negative one favours the boundary. In the perfect crystal the guest has the lowest of 4 forms that r²SCAN relaxed, in holes that a learned potential proposed or in an atom's place. That cell is fixed, and has 144 sites and 64 k-points. Any of the host's atoms that are gained or lost count at the bulk's energy. The clean boundary has the same cutoffs and k-points.", "method_of_the_resistance": "Landauer transmission at zero bias between two semi-infinite perfect crystals, from plane-wave PAW DFT in our DFT code, in r²SCAN, PBEsol and LAK (the meta-GGA of Lebeda, Aschebrock and Kümmel), all on one structure. The junction's potential comes from a slab of 365 atoms, with about 15 Å or more of each crystal, k-points that span 38 Å or more, a Gaussian smearing of 0.1 eV and no search for lower electronic states. Each crystal's potential comes from a bulk run of its own. The plane waves fade out smoothly around 540 eV in r²SCAN, 510 eV in PBEsol and 570 eV in LAK. The conductance per area, G, is averaged over the electrons' energies at 300 K, with the atoms at rest, and is summed over 42 inequivalent k-points in r²SCAN, on a fixed mesh of 10×8. With G₁ and G₂ the perfect crystals' ballistic conductances, the specific resistance is 1/G − (1/G₁ + 1/G₂)/2, a formula that takes the arriving electrons' directions to be randomised. 1 fΩ m² is 10⁻¹⁵ Ω m². The junction is one boundary of the periodic cell, cut midway to the next on each side, and not relaxed again. The program's second, refined self-consistent run was left out.", "structure_found_by": "The clean boundary is the lowest that r²SCAN relaxed after a search on learned potentials. The learned potential PET-MAD relaxed one O atom in each of 226 of the boundary's holes, which gave 88 unlike sites that lie within 4 Å of its plane and beside a disturbed atom. This series takes that potential's three lowest, and others spread evenly over its ranks. This one was number 63 from the lowest, and r²SCAN relaxed it, with no annealing. The guests repeat with the cell.", "tests": "For three lone O and C atoms at such boundaries in Ru and Cu, finer meshes at the boundary changed the segregation energy by at most 0.025 eV (2.5%). A finer sum over k-points, with 15 Å of each crystal in place of 11, changed the added resistance by at most 3% of itself. Thicker grains weren't tested with a guest. Without one, grains about 1.7 times as thick changed the resistance by 7% in MoSi2, by 4% in Cu and by under 2% in seven other conductors. On 15 ordered grain boundaries in 11 conductors, 25 Å of each crystal in the slab changed the resistance by at most 0.5%. As a second code, SIESTA with TBtrans repeated 21 of our smaller general boundaries and faults in PBEsol, on the same structures and by the same formula. Of those, 9 had guests, and all were drawn at random. Our DFT code's whole resistance differed from SIESTA's by a median 0.9%, and by at most 19%.", "lab_check": "We found no usable measurement of what a known amount of an impurity adds to a boundary's resistance. On elemental metals' clean boundaries this method missed its lab check, as in earlier studies, since real polycrystals resisted up to several times as much. These energies haven't been compared with measurements.", "geometry": {"chosen": "At random, from the boundaries with unlike planes on the two sides that fit a small periodic cell, are turned by over 15° and lie over 10° from a symmetric one, leaving out those near Σ3 to Σ11. It stands for a general boundary, but isn't a draw from a real film's.", "lower grain": {"plane": "(1 -4 1)", "along_x": "[-1 -1 -3]"}, "upper grain": {"plane": "(-11 -4 5)", "along_x": "[-1 -1 -3]"}, "disorientation_deg": 35.4, "that_smallest_equivalent_rotation's_axis_from_the_boundary's_normal_deg": 18, "sigma": 27, "largest_strain_of_either_grain_in_the_plane_percent": 0.0, "r²SCAN_lattice_constants_A": [3.169, 3.169, 3.169]}, "guests_per_nm2": 0.78, "segregation_energy_eV": {"r²SCAN": -0.83, "PBEsol": -0.9, "RPBE": -0.83}, "resistance": {"r²SCAN": {"specific_resistance_fOhm_m2": 1.67, "conductance_per_fOhm_m2": 0.353, "perfect_crystal's_ballistic_conductance_per_fOhm_m2": {"lower grain": 0.867, "upper grain": 0.846}, "percent_of_channels_reflected": {"lower grain": 59.3, "upper grain": 58.3}, "percent_that_must_reflect_for_want_of_a_channel_at_the_same_wavevector_of_this_cell": {"lower grain": 6.0, "upper grain": 3.0}, "change_in_the_resistance_on_every_other_k_point_percent": 1.3}, "PBEsol": {"specific_resistance_fOhm_m2": 1.53, "conductance_per_fOhm_m2": 0.3846, "perfect_crystal's_ballistic_conductance_per_fOhm_m2": {"lower grain": 0.948, "upper grain": 0.929}, "percent_of_channels_reflected": {"lower grain": 59.4, "upper grain": 58.6}, "percent_that_must_reflect_for_want_of_a_channel_at_the_same_wavevector_of_this_cell": {"lower grain": 6.0, "upper grain": 4.0}, "change_in_the_resistance_on_every_other_k_point_percent": -0.1}, "LAK": {"specific_resistance_fOhm_m2": 1.91, "conductance_per_fOhm_m2": 0.3081, "perfect_crystal's_ballistic_conductance_per_fOhm_m2": {"lower grain": 0.764, "upper grain": 0.735}, "percent_of_channels_reflected": {"lower grain": 59.6, "upper grain": 58.1}, "percent_that_must_reflect_for_want_of_a_channel_at_the_same_wavevector_of_this_cell": {"lower grain": 7.0, "upper grain": 3.0}, "change_in_the_resistance_on_every_other_k_point_percent": 2.6}, "PBEsol+SOC": {"no_result": "It ran out of memory."}}, "its_range_across_methods_as_percent_of_their_mean": 22.0, "resistivity_that_one_such_boundary_across_a_line_every_10_nm_would_add_uOhm_cm": {"r²SCAN": 16.7, "PBEsol": 15.3, "LAK": 19.1}, "the_clean_boundary": {"r²SCAN_energy_J_m2": 2.85, "specific_resistance_fOhm_m2": {"r²SCAN": 1.45, "PBEsol": 1.36, "LAK": 1.66}}, "added_resistance": {"fOhm_m2": {"r²SCAN": 0.213, "PBEsol": 0.17, "LAK": 0.255}, "as_percent_of_the_clean": {"r²SCAN": 14.7, "PBEsol": 12.5, "LAK": 15.4}, "agreement": "Every method has the resistance rise.", "fOhm_m2_on_every_other_k_point": {"r²SCAN": 0.216, "PBEsol": 0.185, "LAK": 0.28}}, "the_boundary": {"about": "In r²SCAN, against the perfect crystal with as many atoms. An atom is disturbed if its dozen or so nearest neighbours lie, as a root mean square, over 0.27 Å from their places on either side. Those counts, the distances and the holes are of the host's atoms alone. A guest's neighbours reach to 1.25 times its shortest bond to another element, allowing for the atoms' sizes.", "guests": [{"height_over_the_boundary's_plane_A": 3.4, "neighbours_A": [["W", 2.02], ["W", 2.03], ["W", 2.08], ["W", 2.2], ["W", 2.26]], "Voronoi_volume_A3": 10.7, "Bader_charge_e": -1.31}], "the_guest_in_the_bulk": {"sort": "an added atom", "neighbours_A": [["W", 1.95], ["W", 1.95], ["W", 1.96], ["W", 1.96]], "Voronoi_volume_A3": 10.2, "Bader_charge_e": -1.31}, "farthest_that_a_host_atom_moved_A": 0.68, "with_the_guests": {"repeat's_area_A2": 127.8, "excess_volume_A3_per_A2": 0.34, "disturbed_atoms_per_nm2": 41.5, "thickness_of_their_layer_A": 8.6, "change_in_pairs_within_3.83_A_per_nm2": {"W–W": -7.8}, "shortest_distances_A": {"W–W": {"here": 2.54, "in_the_bulk": 2.74}}, "roomiest_hole's_distance_to_its_atoms_A": {"here": 2.1, "in_the_bulk": 1.77}}, "clean": {"repeat's_area_A2": 127.8, "excess_volume_A3_per_A2": 0.29, "disturbed_atoms_per_nm2": 37.6, "thickness_of_their_layer_A": 6.4, "change_in_pairs_within_3.83_A_per_nm2": {"W–W": -9.4}, "shortest_distances_A": {"W–W": {"here": 2.55, "in_the_bulk": 2.74}}, "roomiest_hole's_distance_to_its_atoms_A": {"here": 2.11, "in_the_bulk": 1.77}}}, "structure": {"repeat_in_the_plane_A": [[10.5103, 0.0, 0.0], [0.4777, 12.1613, 0.0]], "lower_crystal": {"fills_the_heights_below_A": -0.373, "vectors_A": [[-1.911, -4.0538, 0.0], [5.2552, 0.0, 0.0], [-2.8664, -1.126, 0.7469]], "atoms_A": [["W", 2.15, 10.134, 0.0]]}, "atoms_between_A": [["W", 7.411, 10.14, -0.016], ["W", 2.152, 10.14, -0.01], ["W", 5.494, 6.081, 0.0], ["W", 0.239, 6.081, 0.0], ["W", 8.836, 2.021, 0.01], ["W", 3.577, 2.022, 0.016], ["W", 9.8, 9.013, 0.73], ["W", 4.543, 9.013, 0.732], ["W", 7.883, 4.951, 0.757], ["W", 2.626, 4.949, 0.762], ["W", 5.966, 0.9, 0.765], ["W", 0.711, 0.9, 0.77], ["W", 6.936, 7.886, 1.471], ["W", 1.681, 7.885, 1.473], ["W", 3.571, 11.941, 1.494], ["W", 8.832, 11.939, 1.494], ["W", 5.011, 3.824, 1.508], ["W", 10.269, 3.823, 1.509], ["W", 5.96, 10.824, 2.222], ["W", 9.323, 6.75, 2.226], ["W", 0.707, 10.823, 2.228], ["W", 4.067, 6.747, 2.228], ["W", 7.395, 2.705, 2.256], ["W", 2.138, 2.702, 2.265], ["W", 8.361, 9.696, 2.955], ["W", 3.102, 9.693, 2.96], ["W", 6.448, 5.621, 2.988], ["W", 1.195, 5.617, 2.992], ["W", 4.512, 1.583, 3.002], ["W", 9.769, 1.58, 3.007], ["W", 5.513, 8.554, 3.688], ["W", 10.766, 8.552, 3.692], ["W", 6.912, 0.47, 3.76], ["W", 8.837, 4.487, 3.761], ["W", 3.577, 4.483, 3.768], ["W", 1.655, 0.471, 3.789], ["W", 2.646, 7.405, 4.43], ["W", 7.899, 7.41, 4.433], ["W", 4.501, 11.509, 4.477], ["W", 9.758, 11.507, 4.501], ["W", 5.964, 3.388, 4.507], ["W", 0.704, 3.375, 4.524], ["W", 6.932, 10.398, 5.156], ["W", 1.671, 10.395, 5.168], ["W", 10.292, 6.285, 5.217], ["W", 5.037, 6.293, 5.22], ["W", 8.312, 2.259, 5.265], ["W", 3.07, 2.257, 5.291], ["W", 4.113, 9.196, 5.829], ["W", 9.356, 9.199, 5.831], ["W", 5.414, 1.162, 5.968], ["W", 7.439, 5.198, 5.984], ["W", 2.176, 5.188, 5.999], ["W", 0.1, 1.175, 6.017], ["W", 1.251, 8.088, 6.625], ["W", 6.526, 8.121, 6.629], ["W", 4.565, 4.047, 6.789], ["W", 9.811, 4.02, 6.801], ["W", 5.353, 11.126, 7.346], ["W", 10.569, 11.136, 7.39], ["W", 8.875, 6.996, 7.435], ["W", 3.631, 6.999, 7.44], ["W", 2.256, 0.377, 7.49], ["W", 6.935, 2.968, 7.516], ["W", 1.65, 2.937, 7.535], ["W", 7.571, 0.482, 7.583], ["W", 2.705, 9.996, 7.797], ["W", 7.96, 10.084, 7.82], ["W", 6.054, 5.936, 8.205], ["W", 0.781, 5.911, 8.205], ["W", 4.476, 1.673, 8.475], ["W", 10.466, 8.813, 8.738], ["W", 5.258, 8.832, 8.769], ["W", 9.967, 1.419, 8.87], ["W", 8.41, 4.543, 8.933], ["W", 3.13, 4.537, 8.948], ["W", 1.36, 11.132, 9.718], ["W", 6.534, 11.296, 9.728], ["W", 7.882, 8.68, 9.944], ["W", 2.648, 8.62, 9.96], ["W", 5.719, 4.086, 10.029], ["W", 3.913, 11.432, 10.074], ["W", 1.812, 1.716, 10.16], ["W", 0.404, 4.071, 10.162], ["W", 7.167, 1.751, 10.208], ["W", 9.491, 6.509, 10.231], ["W", 4.256, 6.5, 10.237], ["W", 9.048, 11.579, 10.57], ["W", 4.238, 1.872, 11.112], ["W", 10.383, 9.277, 11.251], ["W", 5.13, 9.28, 11.271], ["W", 1.327, 6.867, 11.331], ["W", 6.588, 6.93, 11.339], ["W", 8.014, 4.614, 11.573], ["W", 2.757, 4.56, 11.591], ["W", 9.446, 2.305, 11.597], ["W", 0.372, 0.007, 12.009], ["W", 6.155, 12.101, 12.13], ["W", 2.301, 9.825, 12.334], ["W", 7.564, 9.814, 12.357], ["O", 4.556, 3.428, 12.357], ["W", 8.966, 7.467, 12.657], ["W", 3.691, 7.467, 12.665], ["W", 10.426, 5.113, 12.794], ["W", 5.218, 5.281, 12.848], ["W", 6.573, 2.775, 12.928], ["W", 1.327, 2.76, 12.93], ["W", 2.803, 0.48, 13.138], ["W", 8.053, 0.516, 13.189], ["W", 9.942, 10.343, 13.577], ["W", 4.675, 10.319, 13.61], ["W", 0.863, 7.986, 13.854], ["W", 6.129, 8.01, 13.88], ["W", 2.291, 5.656, 14.057], ["W", 7.56, 5.661, 14.071], ["W", 8.985, 3.325, 14.218], ["W", 3.709, 3.3, 14.257], ["W", 10.42, 1.024, 14.454], ["W", 5.163, 0.975, 14.511], ["W", 1.826, 10.868, 14.775], ["W", 7.092, 10.836, 14.823], ["W", 8.507, 8.517, 15.108], ["W", 3.246, 8.529, 15.117], ["W", 9.948, 6.193, 15.323], ["W", 4.689, 6.201, 15.332]], "upper_crystal": {"fills_the_heights_above_A": 15.408, "vectors_A": [[-5.2552, 0.0, 0.0], [-0.4777, -12.1613, 0.0], [1.4332, -2.3272, 0.249]], "atoms_A": [["W", 11.374, 3.867, 15.532]]}}, "run_times": ["relaxations of the guest in the boundary's holes, on the learned potential PET-MAD (244 atoms): 1,123 s on 32 vCPUs (AMD EPYC).", "r²SCAN relaxation of the boundary with its guest, in our DFT code (244 atoms): 231 s on 32 vCPUs (AMD EPYC).", "r²SCAN single points of the grains' perfect crystals, in our DFT code, 2 runs (1 atoms): 8 to 42 s each on 16 vCPUs (AMD EPYC).", "r²SCAN relaxation of the clean boundary, in our DFT code (242 atoms): 199 s on 32 vCPUs (AMD EPYC 9755).", "relaxations of the guest in the perfect crystal's holes, on the learned potential PET-MAD (145 atoms): 71 s on 32 vCPUs (AMD EPYC).", "r²SCAN relaxation of the guest in the perfect crystal, in our DFT code, 4 runs (144 to 145 atoms): 389 to 1,197 s each on 16 vCPUs (AMD EPYC, AMD EPYC 9755, Intel Xeon 6975P-C).", "r²SCAN single point of the perfect supercell, in our DFT code (144 atoms): 247 s on 16 vCPUs (Intel Xeon).", "r²SCAN single point of the guest in the perfect crystal, in our DFT code (145 atoms): 95 s on one H100.", "r²SCAN single point of the perfect supercell, in our DFT code (144 atoms): 69 s on one H100.", "PBEsol relaxation of the bulk, in our DFT code (1 atoms): 9 s on one H200.", "PBEsol single point of the guest in the perfect crystal, in our DFT code (145 atoms): 57 s on one H100.", "PBEsol single point of the perfect supercell, in our DFT code (144 atoms): 40 s on one H100.", "RPBE relaxation of the bulk, in our DFT code (1 atoms): 7 s on one H200.", "RPBE single point of the guest in the perfect crystal, in our DFT code (145 atoms): 58 s on one H100.", "RPBE single point of the perfect supercell, in our DFT code (144 atoms): 38 s on one H100.", "r²SCAN single point of the bicrystal with its guests, in our DFT code (244 atoms): 104 s on one H100.", "PBEsol single point of the bicrystal with its guests, in our DFT code (244 atoms): 88 s on one H100.", "PBEsol single points of the grains' perfect crystals, in our DFT code (1 atoms): 43 s on 16 vCPUs (Intel Xeon).", "RPBE single point of the bicrystal with its guests, in our DFT code (244 atoms): 58 s on one H100.", "RPBE single points of the grains' perfect crystals, in our DFT code (1 atoms): 60 s on 16 vCPUs (AMD EPYC).", "r²SCAN single point of the bicrystal, in our DFT code (242 atoms): 110 s on one H100.", "PBEsol single point of the bicrystal, in our DFT code (242 atoms): 1,644 s on 32 vCPUs (AMD EPYC).", "RPBE single point of the bicrystal, in our DFT code (242 atoms): 2,799 s on 32 vCPUs (Intel Xeon).", "r²SCAN transmission in our DFT code (365 atoms): 27,080 s on 32 vCPUs (Intel Xeon).", "PBEsol transmission in our DFT code (365 atoms): 10,034 s on 32 vCPUs (Intel Xeon).", "LAK transmission in our DFT code (365 atoms): 11,197 s on 32 vCPUs (AMD EPYC).", "PBEsol+SOC transmission in our DFT code, in which at least one calculation stopped for want of memory, 6 runs: 4 to 1,478 s each on 32 vCPUs (AMD EPYC, Intel Xeon).", "transmission in our DFT code, with no result as it ran out of memory, 5 runs: 106 to 417 s each on one H100.", "r²SCAN transmission in our DFT code (364 atoms): 568 s on one H100.", "PBEsol transmission in our DFT code (364 atoms): 334 s on one H100.", "LAK transmission in our DFT code (364 atoms): 682 s on one H100.", "r²SCAN relaxation of the boundary with its guests taken out again, in our DFT code (242 atoms): 255 s on 32 vCPUs (AMD EPYC)."]}